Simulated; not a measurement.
{"formula": "Nb6Rh5Ir", "space_group": "Immm", "property": "Bader charges", "method": {"name": "r²SCAN, with Bader's analysis of the density", "program": "our DFT code", "known_error": "In our tests on over 100 crystals, our DFT code's and VASP's mean charges of an element differed by 0.01 e in the median, and by about 0.3 e at most, in perchlorates, where our DFT code's match a calculation with all the electrons."}, "notes": ["Sites are numbered by element in the order of the structure's list, and are given only where an element's atoms differ by 0.05 e or more.", "A Bader charge is not an oxidation state: in a salt it's usually smaller, and in an alloy it also counts how the atoms share the space.", "Our own script averages the atoms' charges, and gives any maximum of the density on a bond between two like atoms of a non-metal or metalloid to those atoms.", "Electrons between the atoms, as in an electride, count as an atom's unless the density has a maximum there.", "The values leave out spin–orbit coupling."], "values": {"mean_charges_e": {"Nb": 1.07, "Rh": -1.0, "Ir": -1.4}, "charges_of_unlike_sites_e": {"Rh1": -1.02, "Rh2": -1.04, "Rh3": -0.96}, "mean_basin_volumes_Å3": {"Nb": 13.4, "Rh": 17.5, "Ir": 19.8}}, "structure": {"cell": {"a": 4.035, "b": 7.699, "c": 12.096}, "sites": [["Nb", "4g", 0, 0.2503, 0], ["Nb", "8l", 0, 0.2499, 0.3335], ["Rh", "2b", 0, 0.5, 0.5], ["Rh", "4i", 0, 0, 0.1668], ["Rh", "4j", 0.5, 0, 0.3327], ["Ir", "2c", 0.5, 0.5, 0]], "relaxed_in": "r²SCAN", "starting_structure": "a calculated one from the Alexandria database"}, "ground_state": {"method": "r²SCAN", "program": "our DFT code", "energy_above_hull_meV_per_atom": 29, "magnetic_order": "none"}, "run_times": {"this_property": ["Our DFT code, r²SCAN single point with Bader charges (12 atoms, 540 k-points): 13 s on 16 vCPUs (AMD EPYC)."]}}